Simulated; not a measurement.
{"formula": "La7Pd3", "space_group": "P6_3mc", "property": "shifts of the vibrations at Γ with pressure", "method": {"name": "harmonic modes at Γ, from force constants by perturbation theory in r²SCAN, in cells with 2% less and more volume, with the shape and atoms relaxed", "program": "The DFT code, with our own scripts for the modes and their slopes", "known_error": "In our only test on a metal, Sb, the slope was nearly twice the measured one, while in 14 insulators without moments, half of 62 measured slopes, all under 10 cm⁻¹ per GPa, were met within 0.4."}, "notes": ["A Grüneisen parameter is −d ln ν/d ln V, and a slope is that times the frequency over the bulk modulus, both at zero pressure and 0 K.", "Under 50 cm⁻¹ neither a Grüneisen parameter nor a slope counts as a value, since a small error in the forces can change them much.", "In our tests, two codes' Grüneisen parameters differed by up to 0.15 for lines above 170 cm⁻¹, and mostly by up to 0.4 for those from 90 to 150, and none under 90 was compared. For a line near 90 cm⁻¹ that pressure softens fast, they were −5.9 and −4.4.", "In our tests on 20 non-magnetic metals in r²SCAN, 1.5 times the k-points along each axis changed the highest line's Grüneisen parameter by 3% or less in 18, and by 10 and 14% in the other two.", "The k-points can move a metal's low modes far: in our tests a denser mesh raised one by half in one metal, and made a large imaginary one real in another."], "caution": "Some of these results are doubtful; see the notes after them.", "structure": {"cell": {"a": 10.355, "c": 6.633}, "sites": [["La", "2b", "1/3", "2/3", 0], ["La", "6c", 0.1253, 0.8747, 0.215], ["La", "6c", 0.4634, 0.5366, 0.5159], ["Pd", "6c", 0.1883, 0.8117, 0.7599]], "relaxed_in": "r²SCAN", "starting_structure": "a calculated one from the Materials Project"}, "values": {"highest_mode_slope_cm-1_per_GPa": 2.9, "highest_mode_gruneisen_parameter": 1.0, "least_gruneisen_parameter_of_modes_from_50_cm-1": -0.3, "modes": [{"frequency_cm-1": 40, "symmetry": "E2", "allowed_in": "Raman", "gruneisen_parameter": null, "slope_cm-1_per_GPa": null, "kinetic_energy_and_motion": "La 80%, Pd 20%"}, {"frequency_cm-1": 41, "symmetry": "A2", "allowed_in": "neither Raman nor infrared", "gruneisen_parameter": null, "slope_cm-1_per_GPa": null, "kinetic_energy_and_motion": "La 55%, Pd 45%"}, {"frequency_cm-1": 43, "symmetry": "E1", "allowed_in": "Raman and infrared", "gruneisen_parameter": null, "slope_cm-1_per_GPa": null, "kinetic_energy_and_motion": "La 88%"}, {"frequency_cm-1": 44, "symmetry": "A1", "allowed_in": "Raman and infrared", "gruneisen_parameter": null, "slope_cm-1_per_GPa": null, "kinetic_energy_and_motion": "La 85%"}, {"frequency_cm-1": 48, "symmetry": "E2", "allowed_in": "Raman", "gruneisen_parameter": null, "slope_cm-1_per_GPa": null, "kinetic_energy_and_motion": "La 85%"}, {"frequency_cm-1": 52, "symmetry": "B2", "allowed_in": "neither Raman nor infrared", "gruneisen_parameter": 1.1, "slope_cm-1_per_GPa": 1.4, "kinetic_energy_and_motion": "La 75%, Pd 25%"}, {"frequency_cm-1": 54, "symmetry": "E1", "allowed_in": "Raman and infrared", "gruneisen_parameter": 0.5, "slope_cm-1_per_GPa": 0.7, "kinetic_energy_and_motion": "La 63%, Pd 37%"}, {"frequency_cm-1": 56, "symmetry": "E2", "allowed_in": "Raman", "gruneisen_parameter": 1.2, "slope_cm-1_per_GPa": 1.6, "kinetic_energy_and_motion": "La 87%"}, {"frequency_cm-1": 57, "symmetry": "E1", "allowed_in": "Raman and infrared", "gruneisen_parameter": 2.3, "slope_cm-1_per_GPa": 3.1, "kinetic_energy_and_motion": "La 74%, Pd 26%"}, {"frequency_cm-1": 57, "symmetry": "B1", "allowed_in": "neither Raman nor infrared", "gruneisen_parameter": 0.8, "slope_cm-1_per_GPa": 1.1, "kinetic_energy_and_motion": "La 57%, Pd 43%"}, {"frequency_cm-1": 62, "symmetry": "B1", "allowed_in": "neither Raman nor infrared", "gruneisen_parameter": 0.3, "slope_cm-1_per_GPa": 0.4, "kinetic_energy_and_motion": "La 90%"}, {"frequency_cm-1": 65, "symmetry": "E2", "allowed_in": "Raman", "gruneisen_parameter": 0.6, "slope_cm-1_per_GPa": 1.0, "kinetic_energy_and_motion": "La 65%, Pd 35%"}, {"frequency_cm-1": 65, "symmetry": "A2", "allowed_in": "neither Raman nor infrared", "gruneisen_parameter": 2.0, "slope_cm-1_per_GPa": 3.1, "kinetic_energy_and_motion": "La 91%"}, {"frequency_cm-1": 67, "symmetry": "E2", "allowed_in": "Raman", "gruneisen_parameter": 0.8, "slope_cm-1_per_GPa": 1.2, "kinetic_energy_and_motion": "La 54%, Pd 46%"}, {"frequency_cm-1": 68, "symmetry": "B2", "allowed_in": "neither Raman nor infrared", "gruneisen_parameter": 0.7, "slope_cm-1_per_GPa": 1.1, "kinetic_energy_and_motion": "La 56%, Pd 44%"}, {"frequency_cm-1": 73, "symmetry": "E1", "allowed_in": "Raman and infrared", "gruneisen_parameter": 1.6, "slope_cm-1_per_GPa": 2.7, "kinetic_energy_and_motion": "La 57%, Pd 43%"}, {"frequency_cm-1": 75, "symmetry": "A1", "allowed_in": "Raman and infrared", "gruneisen_parameter": 0.8, "slope_cm-1_per_GPa": 1.3, "kinetic_energy_and_motion": "La 67%, Pd 33%"}, {"frequency_cm-1": 78, "symmetry": "E1", "allowed_in": "Raman and infrared", "gruneisen_parameter": 0.9, "slope_cm-1_per_GPa": 1.7, "kinetic_energy_and_motion": "La 66%, Pd 34%"}, {"frequency_cm-1": 80, "symmetry": "A1", "allowed_in": "Raman and infrared", "gruneisen_parameter": -0.3, "slope_cm-1_per_GPa": -0.5, "kinetic_energy_and_motion": "La 90%"}, {"frequency_cm-1": 81, "symmetry": "E2", "allowed_in": "Raman", "gruneisen_parameter": 1.1, "slope_cm-1_per_GPa": 2.0, "kinetic_energy_and_motion": "La 69%, Pd 31%"}, {"frequency_cm-1": 85, "symmetry": "B1", "allowed_in": "neither Raman nor infrared", "gruneisen_parameter": 2.0, "slope_cm-1_per_GPa": 4.1, "kinetic_energy_and_motion": "La 62%, Pd 38%"}, {"frequency_cm-1": 87, "symmetry": "E1", "allowed_in": "Raman and infrared", "gruneisen_parameter": 0.6, "slope_cm-1_per_GPa": 1.2, "kinetic_energy_and_motion": "La 70%, Pd 30%"}, {"frequency_cm-1": 88, "symmetry": "A1", "allowed_in": "Raman and infrared", "gruneisen_parameter": 1.2, "slope_cm-1_per_GPa": 2.5, "kinetic_energy_and_motion": "La 71%, Pd 29%"}, {"frequency_cm-1": 91, "symmetry": "B1", "allowed_in": "neither Raman nor infrared", "gruneisen_parameter": 0.7, "slope_cm-1_per_GPa": 1.4, "kinetic_energy_and_motion": "La 94%"}, {"frequency_cm-1": 91, "symmetry": "E2", "allowed_in": "Raman", "gruneisen_parameter": 1.6, "slope_cm-1_per_GPa": 3.4, "kinetic_energy_and_motion": "Pd 65%, La 35%"}, {"frequency_cm-1": 93, "symmetry": "A1", "allowed_in": "Raman and infrared", "gruneisen_parameter": 0.9, "slope_cm-1_per_GPa": 1.9, "kinetic_energy_and_motion": "La 79%, Pd 21%"}, {"frequency_cm-1": 95, "symmetry": "B1", "allowed_in": "neither Raman nor infrared", "gruneisen_parameter": 0.7, "slope_cm-1_per_GPa": 1.6, "kinetic_energy_and_motion": "La 54%, Pd 46%"}, {"frequency_cm-1": 97, "symmetry": "E1", "allowed_in": "Raman and infrared", "gruneisen_parameter": 1.9, "slope_cm-1_per_GPa": 4.3, "kinetic_energy_and_motion": "La 72%, Pd 28%"}, {"frequency_cm-1": 99, "symmetry": "A2", "allowed_in": "neither Raman nor infrared", "gruneisen_parameter": 1.3, "slope_cm-1_per_GPa": 3.1, "kinetic_energy_and_motion": "La 55%, Pd 45%"}, {"frequency_cm-1": 100, "symmetry": "E2", "allowed_in": "Raman", "gruneisen_parameter": 1.3, "slope_cm-1_per_GPa": 3.1, "kinetic_energy_and_motion": "La 85%"}, {"frequency_cm-1": 104, "symmetry": "B2", "allowed_in": "neither Raman nor infrared", "gruneisen_parameter": 2.2, "slope_cm-1_per_GPa": 5.5, "kinetic_energy_and_motion": "La 69%, Pd 31%"}, {"frequency_cm-1": 104, "symmetry": "E2", "allowed_in": "Raman", "gruneisen_parameter": 1.0, "slope_cm-1_per_GPa": 2.5, "kinetic_energy_and_motion": "La 95%"}, {"frequency_cm-1": 104, "symmetry": "B1", "allowed_in": "neither Raman nor infrared", "gruneisen_parameter": 1.5, "slope_cm-1_per_GPa": 3.7, "kinetic_energy_and_motion": "La 61%, Pd 39%"}, {"frequency_cm-1": 110, "symmetry": "E1", "allowed_in": "Raman and infrared", "gruneisen_parameter": 1.9, "slope_cm-1_per_GPa": 5.0, "kinetic_energy_and_motion": "La 60%, Pd 40%"}, {"frequency_cm-1": 112, "symmetry": "A1", "allowed_in": "Raman and infrared", "gruneisen_parameter": 0.9, "slope_cm-1_per_GPa": 2.3, "kinetic_energy_and_motion": "Pd 67%, La 33%"}, {"frequency_cm-1": 113, "symmetry": "E2", "allowed_in": "Raman", "gruneisen_parameter": 1.6, "slope_cm-1_per_GPa": 4.2, "kinetic_energy_and_motion": "Pd 55%, La 45%"}, {"frequency_cm-1": 120, "symmetry": "E1", "allowed_in": "Raman and infrared", "gruneisen_parameter": 1.0, "slope_cm-1_per_GPa": 2.9, "kinetic_energy_and_motion": "La 74%, Pd 26%"}, {"frequency_cm-1": 126, "symmetry": "B1", "allowed_in": "neither Raman nor infrared", "gruneisen_parameter": 1.0, "slope_cm-1_per_GPa": 2.9, "kinetic_energy_and_motion": "La 82%, Pd 18%"}], "bulk_modulus_GPa": 43, "percent_change_of_axes_for_1_percent_of_volume": {"a": 0.3, "c": 0.4}}, "ground_state": {"method": "r²SCAN", "program": "dft", "energy_above_hull_meV_per_atom": 0, "magnetic_order": "none"}, "notes_on_the_results": {"notes": ["If it's really a metal, free electrons largely hide the infrared lines.", "A separate calculation of its harmonic spectrum, by frozen waves, found no imaginary mode at its own wavevectors."]}, "run_times": {"this_property": ["r²SCAN relaxation in a fixed cell, 5 runs (20 atoms, 200 k-points): from 24 s (1 step) to 2.7 min (5 steps) on 16 vCPUs, summing to 6.1 min.", "r²SCAN DFPT Γ-point phonons with their ground state, 3 runs (20 atoms, 200 k-points): 58 to 72 min each on 16 vCPUs (AMD EPYC), summing to 3.3 h.", "Together these used 55 vCPU-hours."]}}